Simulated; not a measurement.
{"formula": "CaCuO2", "space_group": "P4/mmm", "property": "lattice thermal conductivity", "of": {"temperature_K": 300}, "method": {"name": "the phonons' Boltzmann equation with three-phonon, four-phonon and isotope scattering but none by spins, and wave-like tunnelling between branches, on forces from r²SCAN", "program": "The DFT code, phono3py 4.13 and FourPhonon 1.3, with our own scripts for the force constants", "known_error": "In our test of r²SCAN near 300 K on 44 crystals that are bonded in three dimensions, it lay typically 13% above single crystals' measured values and 50% above polycrystals', and one in ten was off by a factor of 2. None of those was a metal or a magnet, or held hydrogen."}, "notes": ["The crystal is taken as perfectly ordered, and any mixing of its elements on one kind of site, as in a solid solution, would usually lower the conductivity, and greatly if their masses differ widely.", "The conductivity is a mean over directions, for the perfect lattice as it is at 0 K, whether or not that survives to this temperature.", "The force constants were fitted to the forces in 70 randomly displaced supercells, without the long-range forces of Born charges, for which the crystal's gap in r²SCAN is too narrow.", "The forces are those of its antiferromagnetic order at 0 K. Heat that the spins carry is left out, and so is their scattering of phonons. In our test at 300 K, MnF₂, MnO and MnTe, and NiO and Fe₂O₃ with a U, came out at 0.7 to 1.4 times their measured conductivities, but Cr₂O₃ at 3.4 times.", "The strongest bonds set the cubic forces' share, which says little of a loosely held atom.", "The carriers' medians are weighted by the heat that each mode carries, and that of the free path needn't be the product of the other two. These medians follow whichever modes still carry the heat, so more scattering can raise them.", "Branches are counted from the lowest at each wavevector.", "The phonons' mesh has 3,825 wavevectors, and a listed mode's share of the heat is that of all its equivalent wavevectors together. The modes nearest Γ also stand for the longer waves that the mesh misses, so their shares, and those of the lowest frequencies, depend on the mesh.", "Tunnelling between branches is in the conductivity, and is left out of the shares of the heat and of the medians. Tunnelling isn't calculated again for any figure in grains, with one isotope or without four-phonon scattering.", "The grains' walls are taken to scatter every phonon.", "The heat capacity and the diffusivity too are the vibrations' alone.", "Wavevectors q are in the reciprocal axes of the conventional cell.", "The remaining notes are on the crystal's structure and ground state.", "A non-collinear magnetic order, of which none was calculated, may be lower.", "r²SCAN can choose the wrong magnetic order, or give one to a crystal that really has none."], "caution": "The crystal's structure or ground state is in some doubt; see the notes after the results.", "values": {"conductivity_W_per_m_K": 10, "conductivity_by_axis_W_per_m_K": {"a": 12, "b": 12, "c": 7.7}, "isotopically_pure_conductivity_W_per_m_K": 11, "conductivity_in_100_nm_grains_W_per_m_K": 8.3, "lattice_thermal_diffusivity_mm2_per_s": 3.5, "isochoric_heat_capacity_MJ_per_m3_K": 2.97, "heat_carriers": {"median_free_path_nm": 10, "median_speed_km_per_s": 4.0, "median_lifetime_ps": 2.8, "percent_of_heat_capacity_that_carries_half_the_heat": 5.0}, "frequency_below_which_heat_is_carried_cm-1": {"50%": 140, "90%": 294}, "percent_of_heat_by_frequency_cm-1": {"0 to 50": 13, "50 to 100": 19, "100 to 150": 24, "150 to 200": 17, "200 to 250": 11, "250 to 300": 7, "300 to 350": 3, "350 to 400": 0, "400 to 450": 1, "450 to 500": 1, "over 500": 5}, "percent_of_heat_by_branch": {"1": 15, "2": 26, "3": 26, "4": 5, "5": 7, "6": 5, "7 to 12": 16}, "modes_that_carry_the_most_heat": [{"branch": 2, "at": "q = (1/15, 0, 0)", "equivalent_wavevectors": 4, "frequency_cm-1": 31, "speed_km_per_s": 5.2, "lifetime_ps": 140, "percent_of_heat": 6.4}, {"branch": 3, "at": "q = (1/15, 1/15, 0)", "equivalent_wavevectors": 4, "frequency_cm-1": 71, "speed_km_per_s": 8.6, "lifetime_ps": 26, "percent_of_heat": 2.8}, {"branch": 3, "at": "q = (1/15, 1/15, 1/17)", "equivalent_wavevectors": 8, "frequency_cm-1": 75, "speed_km_per_s": 8.1, "lifetime_ps": 10, "percent_of_heat": 1.8}, {"branch": 2, "at": "q = (2/15, 0, 0)", "equivalent_wavevectors": 4, "frequency_cm-1": 61, "speed_km_per_s": 5.1, "lifetime_ps": 47, "percent_of_heat": 1.5}, {"branch": 3, "at": "q = (1/15, 0, 0)", "equivalent_wavevectors": 4, "frequency_cm-1": 47, "speed_km_per_s": 8.0, "lifetime_ps": 13, "percent_of_heat": 1.4}, {"branch": 3, "at": "q = (2/15, 1/15, 1/17)", "equivalent_wavevectors": 16, "frequency_cm-1": 111, "speed_km_per_s": 7.9, "lifetime_ps": 4.8, "percent_of_heat": 1.3}, {"branch": 1, "at": "q = (1/15, 0, 1/17)", "equivalent_wavevectors": 8, "frequency_cm-1": 36, "speed_km_per_s": 4.7, "lifetime_ps": 19, "percent_of_heat": 1.2}, {"branch": 3, "at": "q = (1/15, 0, 1/17)", "equivalent_wavevectors": 8, "frequency_cm-1": 53, "speed_km_per_s": 6.9, "lifetime_ps": 7.1, "percent_of_heat": 1.0}], "heat_capacity_weighted_anharmonic_linewidth_percent_of_frequency": 2.9, "cubic_forces_at_classical_thermal_displacements_percent_of_harmonic": 19, "four_phonon_percent_of_heat_carrying_phonons_scattering": 14, "tunnelling_percent_of_conductivity": 3}, "structure": {"cell": {"a": 3.833, "c": 3.165}, "sites": [["Ca", "1a", 0, 0, 0], ["Cu", "1d", 0.5, 0.5, 0.5], ["O", "2e", 0, 0.5, 0.5]], "relaxed_in": "r²SCAN", "starting_structure": "a calculated one from the Materials Project"}, "ground_state": {"method": "r²SCAN", "program": "dft", "energy_above_hull_meV_per_atom": 8, "magnetic_order": "antiferromagnetic"}, "notes_on_the_results": {"notes": ["The conductivity would be 20% higher without four-phonon scattering, and 2% lower in the relaxation-time approximation.", "Our own correction for the longest sound waves, which phono3py's mesh samples poorly, gives 7% of the conductivity.", "A separate calculation of its harmonic spectrum, by frozen waves, found no imaginary mode at its own wavevectors.", "The remaining notes are on the crystal's structure and ground state.", "Learned potentials relaxed some other structures of this formula and put them higher, and DFT didn't calculate them, so one may still be lower.", "Without a U, the gap in r²SCAN of a compound with moments on an open d shell can be several times too narrow."]}, "run_times": {"this_property": ["Drawing of randomly displaced supercells: 1 s on 4 vCPUs (AMD EPYC).", "r²SCAN single point, 70 runs (spin-polarised): from 22 s (24 atoms, 32 k-points) to 3.2 min (32 atoms, 18 k-points) on 16 vCPUs, summing to 62 min.", "r²SCAN single point, 4 runs (24 atoms, 18 k-points, spin-polarised): 45 to 50 s each on 4 vCPUs (AMD EPYC), summing to 3.1 min.", "phono3py and FourPhonon, phonon Boltzmann transport with three-phonon scattering and randomly sampled four-phonon processes, after a fit of force constants to given forces (4 atoms, 3,825 three-phonon q-points): 2.9 min on 16 vCPUs (Intel Xeon).", "Together these used 17 vCPU-hours."]}}